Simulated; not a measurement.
{"title": "HCl splitting its H–Cl bond, from starts over GeF and O, on fluorinated rutile GeO₂(110), with 5.6 terminal F and 5.6 bridging F per nm²", "sort": "a cation's further halogenation", "process": "chemical etching, by neutral molecules or atoms in a vacuum, with no ions, light or solvent", "equation": "*GeF + HCl(g) → *GeF–Cl + H (on 1 O)", "notation": "A star marks an atom that is bound to the rest of the solid, a dot a dangling bond, and (g) one molecule or atom in the gas. A cation is written with every halogen that touches it, shared ones included, and without its other anions, so that isn't its valence.", "surface": "fluorinated rutile GeO₂(110), with 5.6 terminal F and 5.6 bridging F per nm².", "molecules": ["HCl, hydrogen chloride"], "series": [{"series": "A molecule parts over two of the surface's atoms (the proton's relay: none; the surface: fluorinated rutile GeO₂(110), with 5.6 terminal F and 5.6 bridging F per nm²; the site: 1; the cation's halogens: F; the atoms to which its halves are drawn: Ge and O)", "what_changes": "the etchant", "here": "HCl"}, {"series": "A molecule parts over two of the surface's atoms (the etchant: HCl; the proton's relay: none; the cation's halogens: F; the atoms to which its halves are drawn: a cation and O)", "what_changes": "the surface and its site", "here": "fluorinated rutile GeO₂(110), with 5.6 terminal F and 5.6 bridging F per nm²; site 1, Ge and O"}], "method": {"slab": "The slab was cut from the bulk crystal, with 4 trilayers, of which the lowest 2 are held. Some of the top layer's O were each exchanged for two F, at places that were sought with the learned potential PET-MAD and ranked in r²SCAN+rVV10. Its back has the same ending, which is held too. For this record DFT relaxed all but the 78 held atoms of the slab's 156 (Ge₄₈O₈₄F₂₄), in a periodic cell of 10.62 by 10.62 Å at 72° (1.07 nm²) that is 30 Å high. The cell's sides and the held atoms' places were set beforehand, with our DFT code, another plane-wave PAW code.", "dft": "Plane-wave PAW DFT in VASP 6.6.1, with a cutoff of 500 eV, the Γ point alone, Gaussian smearing of 0.01 eV and a dipole correction. Each gas is one molecule in a box, at the same cutoff. The PAW datasets are VASP's Cl_h, F_GW_new, Ge_d, H_GW and O_GW_new, whose projectors are applied in real space on slabs. Structures were converged on r²SCAN+rVV10's own forces, to 0.03 eV/Å unless a doubt says otherwise, by our optimiser, in which a learned potential only chooses the next point. Each energy is then a single point from a fresh start, with its total moment held at a whole number. Where a closed shell on a slab had orbitals that polarise easily, or a narrow gap, a start with opposed moments was tried too, and a triplet if that won, if the gap was narrow or, in r²SCAN+rVV10, if one atom had filled and empty levels close together. A molecule with a small gap was tried at other total moments. Other methods began from r²SCAN+rVV10's moments, and on a slab kept an open shell's total. The lowest state is given, and that search can miss a lower one. The values in HSE06-D3(BJ), rev-vdW-DF2 and RPBE are such single points on r²SCAN+rVV10's structures, and not those methods' own minima or saddles. RPBE has no dispersion term, so can put a state that dispersion binds, as it does a large adsorbed molecule, far too high. Short launches in RPBE start each run, seed its spins, and print the charges of r²SCAN+rVV10's orbitals, which they then hold still. Their energies and forces, of which VASP can warn, aren't used. HSE06's exact exchange is on VASP's coarser grid (PRECFOCK = Fast), which by an estimate puts about 1% of such cases off by 0.02 to 0.05 eV, or over 10% of a small value.", "search": "Paths were searched with the potential PET-MAD (PET-MAD-S 1.6, learned from r²SCAN without spin), with D3(BJ) added. From 5 choices of reacting atoms it relaxed 129 poses with the bonds half made, tried to climb from 11 of them to saddles, and drove the bonds from 26 other starts, and found 4 paths, repeats included. One of the lowest paths was then tried in DFT. Each saddle has a negative curvature in DFT, and was followed down on both sides. A lower path, or another reaction altogether, may exist. Any barrier between the gas and the path's start wasn't searched for in DFT. Beside those counts, a second search from 24 new starts, with another learned potential, offered DFT no further path.", "zero_point_terms": "They are harmonic, from the vibrations of 11 atoms at and around the reacting bonds, with all the others held. DFT's are from central differences of 0.03 Å, which soften the turning of an X–H, so that a free H₂'s or HF's reads up to about 200i cm⁻¹. "}, "known_errors": ["This sort of step hasn't been checked against measurements. Where 17 saddles from the same search were set against experiments, mostly for small molecules on silicon and metals, r²SCAN+rVV10's energy from the gas was off by 0.38 eV on average (70% of their mean size), and too low in 16. These checks, and any counts of repeated searches, are from calculations in our DFT code, another code. The quickest 26 of 28 steps that were searched afresh in both codes had the same sort of outcome, though in one a search found only a part of the path. Their r²SCAN+rVV10 barriers and other energies differed by a mean 0.018 eV (under 2%), and by at most 0.05 eV but for two reaction energies (0.13 and 0.28 eV), whose searches probably found different products. The other 2 weren't compared.", "In a random 44 steps with a whole barrier, a harder search from another seed moved that by a mean 0.04 eV (3%), and lowered no highest saddle by over 0.05 eV, but in two it found only a barrier 0.3 or 0.5 eV (5 or 48%) higher. Of eight with a partial or stray path, it lowered one by 1.05 eV (75% of those barriers' mean). Of 11 with no barrier, it gave a saddle in one. ", "Energies are electronic ones, extrapolated to no smearing, with no zero-point, thermal or entropy terms and no spin–orbit coupling. They hold for this slab and coverage, and the slab's size wasn't varied for this case."], "doubts": ["Binding on this face changes with the number of layers. On the bare slab, split water is bound about 0.1 eV (7%) more weakly than with five or six.", "Some of these results are doubtful; see the notes after them."], "reacting_bonds": {"mechanism_searched": "The molecule's Cl goes to Ge. Its H is drawn towards O, but may end elsewhere.", "site_and_mechanism": "over two bonded atoms", "bonds_to_form": ["Ge139–Cl157"], "bonds_to_break": ["Cl157–H158"], "pairs_that_the_search_drew_together": ["O112–H158"], "bonds_free_to_break_or_stay": ["Ge139–O112"]}, "outcome": "One saddle was found on the path.", "values": [{"quantity": "barrier, with further reactions", "definition": "The energy of the saddle less that of the path's start. It isn't that of the equation as written, since other bonds have changed too (in the saddle, O133–Ge139 parted or parting).", "eV": {"r²SCAN+rVV10": 2.62, "HSE06-D3(BJ)": 2.82, "rev-vdW-DF2": 2.32, "RPBE": 2.43}, "agreement": "The slab's 3 methods with dispersion span 0.50 eV, or 19% of r²SCAN+rVV10's value.", "zero_point_term_to_add_eV": {"r²SCAN+rVV10": -0.03}}, {"quantity": "saddle's energy from the gas, with further reactions", "definition": "The energy of the saddle less that of the reactants apart. It's negative where the saddle lies below the gas's level. It isn't that of the equation as written, since other bonds have changed too (in the saddle, O133–Ge139 parted or parting).", "eV": {"r²SCAN+rVV10": 2.35, "HSE06-D3(BJ)": 2.56, "rev-vdW-DF2": 2.08, "RPBE": 2.46}, "agreement": "The slab's 3 methods with dispersion agree on the sign, and span 0.48 eV, or 20% of r²SCAN+rVV10's value. RPBE, without dispersion, has the same sign as r²SCAN+rVV10.", "zero_point_term_to_add_eV": {"r²SCAN+rVV10": -0.01}}, {"quantity": "reverse barrier, with further reactions", "definition": "The energy of the saddle less that of the path's end. It isn't that of the equation as written, since other bonds have changed too (in the saddle, O133–Ge139 parted or parting; in the path's end, O133–Ge139 and O136–Ge139 parted).", "eV": {"r²SCAN+rVV10": 0.81, "HSE06-D3(BJ)": 1.04, "rev-vdW-DF2": 0.72, "RPBE": 0.93}, "agreement": "The slab's 3 methods with dispersion span 0.32 eV, or 40% of r²SCAN+rVV10's value.", "zero_point_term_to_add_eV": {"r²SCAN+rVV10": -0.15}}, {"quantity": "adsorption energy", "definition": "The energy of the path's start less that of the reactants apart. It's negative where the gas binds, before it reacts. Only places near the reacting sites were searched.", "eV": {"r²SCAN+rVV10": -0.28, "HSE06-D3(BJ)": -0.27, "rev-vdW-DF2": -0.23, "RPBE": 0.03}, "agreement": "The slab's 3 methods with dispersion agree on the sign, and span 0.05 eV, or 18% of r²SCAN+rVV10's value.", "zero_point_term_to_add_eV": {"r²SCAN+rVV10": 0.03}}, {"quantity": "reaction energy, with further reactions", "definition": "The energy of the path's end less that of the reactants apart. It's negative where the step releases energy. The product is the minimum in which this path ends, and may not be the lowest. It isn't that of the equation as written, since other bonds have changed too (in the path's end, O133–Ge139 and O136–Ge139 parted).", "eV": {"r²SCAN+rVV10": 1.53, "HSE06-D3(BJ)": 1.51, "rev-vdW-DF2": 1.36, "RPBE": 1.53}, "agreement": "The slab's 3 methods with dispersion agree on the sign, and span 0.17 eV, or 11% of r²SCAN+rVV10's value. RPBE, without dispersion, has the same sign as r²SCAN+rVV10.", "zero_point_term_to_add_eV": {"r²SCAN+rVV10": 0.14}}], "notes": ["No rate is given, since the barrier or the vibrations that were calculated don't support one."], "states": {"about": "All of these are r²SCAN+rVV10's, unless a key names another method. An atom's number is its place in the cell, and a bonded neighbour is any atom within about 1.3 times the sum of the covalent radii, which at a saddle can be a mere contact. Energies count from the surface before the step, with any arriving gas far away. An imaginary wavenumber is from DFT's curvature along a direction that the optimiser's model gave, so its size is roughly a lower limit. Stiff vibrations are the harmonic ones above 1300 cm⁻¹, of the atoms around the reacting bonds alone. A slab's gap and edges are those of the whole thin slab at its k-points, surface states and underside included, so they aren't the material's own. Where a molecule has no bound empty level, its LUMO is a state of its box. The dipole is the whole cell's, and is positive where its positive end is on top. Bader's charges are from VASP's smooth valence density, in basins that critic2 found, and in tests lay up to 0.23 e from those of our DFT code (about 6% of Si's, and 10% of H's). ", "in_order": [{"state": "the surface before the step", "is": "a minimum", "lengths_Å": {"Ge139–O112": 1.97}, "bonded_neighbours_Å": {"O112": "Ge88 1.87, Ge86 1.87, Ge139 1.97", "Ge139": "F151 1.72, O133 1.91, O136 1.91, O129 1.91, O131 1.91, O112 1.97"}, "bader_charges_e": {"O112": -1.28, "Ge139": 2.61}, "gap_eV": {"r²SCAN+rVV10": 2.75, "HSE06-D3(BJ)": 4.05}, "band_edges_from_the_vacuum_eV": {"r²SCAN+rVV10": {"highest_filled": -9.76, "lowest_empty": -7.01}, "HSE06-D3(BJ)": {"highest_filled": -10.79, "lowest_empty": -6.74}}, "dipole_e_Å": -0.02}, {"state": "the arriving gas", "is": "a molecule of HCl", "lengths_Å": {"Cl157–H158": 1.28}, "stiff_vibrations_per_cm": [2979], "bonded_neighbours_Å": {"Cl157": "H158 1.28", "H158": "Cl157 1.28"}, "bader_charges_e": {"Cl157": -0.3, "H158": 0.3}, "homo_lumo_gap_eV": {"r²SCAN+rVV10": 7.79, "HSE06-D3(BJ)": 8.3}}, {"state": "the path's start", "is": "a minimum", "energy_eV": -0.28, "lengths_Å": {"Ge139–Cl157": 4.56, "Cl157–H158": 1.28, "O112–H158": 5.43, "Ge139–O112": 1.96}, "stiff_vibrations_per_cm": [2901], "bonded_neighbours_Å": {"O112": "Ge88 1.87, Ge86 1.87, Ge139 1.96", "Ge139": "F151 1.73, O136 1.90, O129 1.90, O131 1.91, O133 1.91, O112 1.96", "Cl157": "H158 1.28", "H158": "Cl157 1.28"}, "bader_charges_e": {"O112": -1.29, "Ge139": 2.61, "Cl157": -0.32, "H158": 0.34, "sum over the atoms from the gas": 0.02}, "gap_eV": {"r²SCAN+rVV10": 1.33, "HSE06-D3(BJ)": 2.29}, "dipole_e_Å": -0.13}, {"state": "the saddle", "is": "a saddle", "energy_eV": 2.35, "lengths_Å": {"Ge139–Cl157": 2.42, "Cl157–H158": 1.41, "O112–H158": 4.11, "Ge139–O112": 2.9}, "angles_deg": {"H158–Cl157–Ge139": 72, "O112–Ge139–Cl157": 133}, "imaginary_wavenumber_per_cm": 507, "stiff_vibrations_per_cm": [1617], "bonded_neighbours_Å": {"O112": "Ge88 1.79, Ge86 1.80", "Ge139": "F151 1.73, O129 1.88, O131 1.91, O136 1.96, Cl157 2.42", "Cl157": "H158 1.41, Ge139 2.42", "H158": "Cl157 1.41"}, "bader_charges_e": {"O112": -1.24, "Ge139": 2.42, "Cl157": -0.34, "H158": 0.48, "sum over the atoms from the gas": 0.14}, "gap_eV": {"r²SCAN+rVV10": 2.6, "HSE06-D3(BJ)": 3.87}, "dipole_e_Å": 0.33, "other_bonds_since_the_reactants": "O133–Ge139 parted"}, {"state": "the path's end", "is": "a minimum", "energy_eV": 1.53, "lengths_Å": {"Ge139–Cl157": 2.11, "Cl157–H158": 1.97, "O112–H158": 3.38, "Ge139–O112": 3.6}, "stiff_vibrations_per_cm": [1341, 3204], "bonded_neighbours_Å": {"O112": "Ge88 1.78, Ge86 1.79", "Ge139": "F151 1.71, O129 1.81, O131 1.85, Cl157 2.11", "Cl157": "Ge139 2.11", "H158": "O133 0.99"}, "bader_charges_e": {"O112": -1.23, "Ge139": 2.37, "Cl157": -0.4, "H158": 0.66, "sum over the atoms from the gas": 0.27}, "gap_eV": {"r²SCAN+rVV10": 2.62, "HSE06-D3(BJ)": 3.88}, "dipole_e_Å": 0.4, "other_bonds_since_the_reactants": "O133–H158 formed, and O133–Ge139 and O136–Ge139 parted"}]}, "structures": {"about": "Positions in Å of the reacting groups and the atoms that hold them, with the vacuum along +z. The minima and saddles are r²SCAN+rVV10's. The slab is periodic in its plane, so two bonded atoms may be printed a cell apart.", "the path's start": "Ge86 1.67 5.04 14.12; Ge88 3.99 6.72 14.11; O112 2.83 5.88 15.31; O129 0.93 6.06 17.17; O131 3.26 7.74 17.17; O133 4.72 5.71 17.19; O136 2.40 4.03 17.18; Ge139 2.83 5.88 17.28; F151 2.82 5.91 19.01; Cl157 5.22 4.97 21.06; H158 4.61 5.92 20.44", "the saddle": "Ge86 1.70 5.07 14.13; Ge88 3.95 6.70 14.13; O112 2.84 5.87 15.26; O129 0.90 6.09 17.20; O131 3.19 7.62 17.42; O133 4.84 5.68 17.48; O136 2.41 4.17 17.43; Ge139 2.52 5.99 18.14; F151 1.66 6.57 19.54; Cl157 3.93 5.34 20.01; H158 4.76 5.54 18.88", "the path's end": "Ge86 1.71 5.06 14.15; Ge88 3.95 6.68 14.13; O112 2.82 5.90 15.27; O129 0.93 6.17 17.53; O131 3.13 7.75 17.62; O133 4.85 5.63 17.31; O136 2.44 3.94 17.26; Ge139 2.19 6.62 18.74; F151 1.48 7.29 20.15; Cl157 3.36 5.25 19.83; H158 4.45 5.47 18.21"}, "notes_on_the_results": {"doubts": ["By the path's end, O133–Ge139 and O136–Ge139 parted too. The search didn't ask for that, and the energies include it."]}, "run_times": ["search for the step's paths with the learned potential PET-MAD and D3(BJ) (158 atoms): 10,125 s on 16 vCPUs (AMD EPYC).", "starts for a second search with the learned potential PET-MAD and D3(BJ) (158 atoms): 412 s on 8 vCPUs (AMD EPYC).", "searches for saddles and their ends with a learned potential, and not DFT (158 atoms): 128 s on one shared H100.", "r²SCAN+rVV10 relaxation in VASP, with the learned potential PET-MAD choosing the steps, 5 runs (156 to 158 atoms): 848 to 2,516 s each on 32 vCPUs (AMD EPYC, Intel Xeon).", "r²SCAN+rVV10 single point in VASP, after a rough start in RPBE, 8 runs (156 to 158 atoms): 584 to 903 s each on 32 vCPUs (AMD EPYC, Intel Xeon).", "r²SCAN+rVV10 relaxation of a molecule in VASP, with the learned potential PET-MAD choosing the steps (2 atoms): 57 s on 8 vCPUs (AMD EPYC).", "r²SCAN+rVV10 single point of a molecule in VASP, after a rough start in RPBE (2 atoms): 91 s on 8 vCPUs (AMD EPYC).", "r²SCAN+rVV10 search for saddles and their ends in VASP, with the learned potential PET-MAD choosing the steps (158 atoms): 5,331 s on 32 vCPUs (AMD EPYC).", "search for the lowest product with the learned potential PET-MAD and D3(BJ) (158 atoms): 542 s on 16 vCPUs (AMD EPYC).", "rev-vdW-DF2 single point of a molecule in VASP, after a rough start in RPBE (2 atoms): 48 s on 8 vCPUs (AMD EPYC).", "RPBE single point of a molecule in VASP, after a rough start in RPBE (2 atoms): 26 s on 8 vCPUs (AMD EPYC).", "HSE06-D3(BJ) single point of a molecule in VASP, after a rough start in RPBE (2 atoms): 37 s on 8 vCPUs (AMD EPYC).", "rev-vdW-DF2 single point in VASP, after a rough start in RPBE, 4 runs (156 to 158 atoms): 655 to 800 s each on 16 vCPUs (AMD EPYC, Intel Xeon).", "RPBE single point in VASP, after a rough start in RPBE, 4 runs (156 to 158 atoms): 532 to 708 s each on 16 vCPUs (AMD EPYC).", "HSE06-D3(BJ) single point in VASP, after a rough start in RPBE, 4 runs (156 to 158 atoms): 1,357 to 2,521 s each on 32 vCPUs (AMD EPYC).", "r²SCAN+rVV10 force constants by finite differences in VASP, 4 runs (156 to 158 atoms): 10,184 to 14,718 s each on 32 vCPUs (AMD EPYC, Intel Xeon).", "r²SCAN+rVV10 force constants by finite differences in VASP (2 atoms): 359 s on 8 vCPUs (AMD EPYC)."]}